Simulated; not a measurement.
{"formula": "MnCoSn4", "space_group": "I422", "property": "relaxed structure and formation energy", "method": {"name": "r²SCAN", "program": "our DFT code", "known_error": "On magnetic metals in our tests, it missed measured formation enthalpies by 0.08 eV per atom and volumes by 2% on average. Its competing phases and elements may have used any of our builds. Put on one zero, their energies agreed within 0.13 meV per atom in nine of ten, but about one magnetic run in fifty ended in another state."}, "notes": ["A learned potential took the relaxation's first steps, and DFT finished it. No distortion of lower symmetry was looked for, except any that an order of spins or orbitals brings, so the crystal may be unstable against one.", "The values with spin–orbit coupling rest on a further run, with no atom moved and the spins started along c. All the others leave it out.", "The hull is built from a list of measured and predicted phases of these elements, in the same method. Most of those were relaxed by a learned potential and then loosely by DFT, which in a few left the potential's cell as it was.", "In our tests the cohesive energies of 22 transition metals missed by 0.4 eV per atom on average, and a compound carries its elements' errors in proportion.", "The states at the Fermi level are averaged over about 0.1 eV.", "Our list of phases has no other structure of this formula, so none was compared.", "The relaxed crystal is itself among the listed phases, one from the Materials Project.", "r²SCAN puts the magnetic metals Cr, Fe and Co too low in energy beside many of their compounds, so one that has been made can seem unstable, most of all where that element is among its competing phases. In our tests, the formation energies of CoSb, Co₂P, Zr₂Co, HfCo₂, FeGe, FeSi and Cr₃Si lay about 0.1 to 0.2 eV per atom above measured ones, but those of Pt's alloys with Cr or Fe (CrPt₃, FePt, FePt₃ and Fe₃Pt) lay about as far below. r²SCAN puts grey tin, the reference for Sn, about 0.1 eV per atom too far below white tin, the metal (against the real difference in Mehl et al., arXiv:2010.07168). So a metal's formation energy can be about 0.1 eV too high for each Sn atom, as our fit to measured intermetallics also finds, with a wide scatter. That changes its energy above the hull only where elemental Sn is a competing phase.", "r²SCAN can give a metal moments that are too large, or that the real one lacks, and can choose the wrong order."], "values": {"formation_energy_eV_per_atom": 0.059, "energy_above_hull_meV_per_atom": 126, "cohesive_energy_eV_per_atom": 3.44, "band_gap_eV": 0.0, "states_at_fermi_level_per_eV_per_atom": 0.26, "unenhanced_sommerfeld_coefficient_mJ_per_K2_per_mol_of_atoms": 0.6, "density_g_per_cm3": 8.38, "volume_Å3_per_atom": 19.44, "magnetic_order": "antiferromagnetic", "kind_of_order_is_decided_in_this_method": true, "net_moment_μB_per_formula_unit": 0.0, "formation_energy_with_spin_orbit_eV_per_atom": 0.063, "band_gap_with_spin_orbit_eV": 0.0, "states_at_fermi_level_with_spin_orbit_per_eV_per_atom": 0.26, "dimensions_of_bonding": 3, "is_polar": false, "nearest_neighbours_Å": {"Mn–Co": 2.68, "Mn–Sn": 2.81}, "neighbours": {"Mn": "2 Co at 2.68 Å and 8 Sn at 2.81 Å", "Co": "2 Mn at 2.68 Å and 8 Sn at 2.81 Å", "Sn": "2 Mn at 2.81 Å, 2 Co at 2.81 Å and 11 Sn at 3.02 to 3.50 Å"}, "lowest_mixture_of_other_formulas": [{"formula": "Sn", "share_of_atoms": 0.611}, {"formula": "Co2MnSn", "space_group": "Fm-3m", "share_of_atoms": 0.222, "formation_energy_eV_per_atom": -0.132, "structure_is_from": "the Materials Project"}, {"formula": "Mn2Co", "space_group": "I4/mmm", "share_of_atoms": 0.167, "formation_energy_eV_per_atom": -0.227, "structure_is_from": "our own calculations"}], "energy_above_that_mixture_meV_per_atom": 126}, "structure": {"cell": {"a": 6.593, "c": 5.366}, "sites": [["Mn", "2a", 0, 0, 0], ["Co", "2b", 0, 0, 0.5], ["Sn", "8j", 0.3383, 0.8383, 0.25]], "relaxed_in": "r²SCAN", "before_relaxation": {"source": "a calculated one from the Materials Project", "space_group": "I422", "cell": {"a": 6.559, "c": 5.421}, "sites": [["Mn", "2a", 0, 0, 0], ["Co", "2b", 0, 0, 0.5], ["Sn", "8j", 0.336, 0.836, 0.25]]}}, "repeats": [{"of": "relaxation and ground state", "report": ["VASP relaxed MnCoSn₄ again in r²SCAN, from our DFT code's structure but with its own starting spins, with VASP's own PAW files and energies of the elements. Our DFT code's values are in brackets.", "It has space group I422, with a = 6.600 Å (6.593 Å), c = 5.371 Å (5.366 Å), and no atom shifted by more than 0.003 Å within the cell.", "Formation energy: 0.061 eV per atom (0.059).", "Volume: 19.50 Å³ per atom (19.44).", "Gap: 0.00 eV (0.00).", "Net moment: 0.00 μB per formula unit (0.00).", "Largest site moment: 3.29 μB (3.27).", "Magnetism: antiferromagnetic, with no net moment. Spins are parallel out to 2.69 Å, and opposed in all of the Co–Mn pairs at 4.67 Å and in 4/5 of the Co–Co pairs at 5.38 Å. The spins form alternating (100) layers, 3.3 Å apart. The moments within atomic spheres, whose radii are about 0.4 of each atom's shortest bond and so grow with it, are Mn ±3.29, Co ±1.45 μB.", "This is the lowest state found from nine collinear starts. On the structure relaxed from parallel spins, rougher runs with fewer k-points give the states these energies in meV per Mn or Co atom, by the share of pairs that are opposed: this order (none of Co–Mn at 2.70 Å, all at 4.68 Å and 4/5 of Co–Co at 5.40 Å), −51; none of Co–Mn at 2.70 Å, half at 4.68 Å and 2/5 of Co–Co at 5.40 Å, −13.5; parallel, 0. With each relaxed and with the full k-points, this state lies 54 meV per Mn or Co atom below parallel spins. The list leaves out further states, from +53 up."], "run_times": {"this_calculation": ["The learned potential PET-OMat, finite-difference Hessian to precondition DFT's relaxation, 3 runs: from 8 s (6 atoms) to 13 s (12 atoms) on 4 vCPUs (AMD EPYC), summing to 31 s."]}}], "notes_on_the_results": {"notes": ["The formation energy is relative to antiferromagnetic δ-Mn (lower in r²SCAN than its usual form), ferromagnetic fcc Co (lower in r²SCAN than its usual form) and grey Sn.", "It has no gap, as the valence and conduction bands overlap, by at least 0.66 eV.", "With spin–orbit coupling it has no gap, as the valence and conduction bands overlap by at least 0.67 eV. Without it there is none, as they overlap by at least 0.66 eV. The two overlaps come from different k-points, so a change in them needn't all be the coupling's."]}, "run_times": {"relaxation_and_ground_state": ["The learned potential PET-OMat, first guess at the structure, which DFT may not use (6 atoms): 10 s on 4 vCPUs (Intel Xeon).", "Our DFT code, r²SCAN single point, 10 runs (spin-polarised): from 10 s (6 atoms, 5×5×5 k-mesh) to 5.1 min (24 atoms, 128 k-points, light settings) on 4 vCPUs, summing to 10 min.", "Our DFT code, r²SCAN relaxation, 3 runs (spin-polarised): from 33 s (6 atoms, 7×7×7 k-mesh, 5 steps) to 63 s (6 atoms, 9×9×9 k-mesh, 4 steps) on 4 vCPUs (Intel Xeon), summing to 2.4 min.", "Our DFT code, r²SCAN single point, 2 runs (12 atoms, 180 k-points, spin-polarised, light settings): 2.6 to 9.8 min each on 4 vCPUs.", "Our DFT code, r²SCAN single point (24 atoms, 90 k-points, spin-polarised, light settings): 12 min on 16 vCPUs (Intel Xeon).", "Our DFT code, r²SCAN single point, with its SCF unconverged (24 atoms, 90 k-points, spin-polarised, light settings): 16 min on 4 vCPUs (AMD EPYC 9R45).", "Our DFT code, r²SCAN single point with band energies, 3 runs (12 atoms, 384 k-points, spin-polarised): from 2.9 min (bands at 100 k-points) to 5.0 min (bands at 313 k-points) on 4 vCPUs, summing to 11 min.", "Our DFT code, r²SCAN single point with density of states (12 atoms, 108 k-points, 864-point k-mesh for the density of states, spin-polarised): 45 s on 4 vCPUs (AMD EPYC 9R45).", "Our DFT code, r²SCAN+SOC single point with density of states (12 atoms, 108 k-points, 864-point k-mesh for the density of states): 16 s on one H100 GPU.", "Our DFT code, r²SCAN+SOC single point with band energies (12 atoms, 108 k-points, bands at 11 k-points): 7.9 min on 4 vCPUs (Intel Xeon Platinum 8259CL).", "Together these used 7.3 vCPU-hours and 16 s of an H100."]}}